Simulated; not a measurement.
{"formula": "Sr2Ir3CuSb4", "space_group": "P-4m2", "property": "plasma frequency and Fermi velocity", "method": {"name": "r²SCAN", "program": "The DFT code and BoltzTraP2 26.3.1", "known_error": "In our tests on 28 metals, its plasma frequencies missed the measured ones by 13% in the median and were mostly too high, most of all in the magnets Fe and FeSn, at 1.7 and 2.6 times the measured."}, "notes": ["BoltzTraP2 interpolated the bands from 228 irreducible k-points. The sums over the Fermi surface are at 300 K, without spin–orbit coupling. The plasma frequency is Drude's, unscreened. All electrons are taken to have one mean free path λ, which isn't calculated. Correlations that make electrons heavier are left out."], "values": {"plasma_frequency_eV": 4.11, "rms_fermi_velocity_1e5_m_per_s": 5.62, "resistivity_times_mean_free_path_1e-16_ohm_m2": 16.9, "lowest_plasma_frequency_eV": 2.61, "highest_plasma_frequency_eV": 4.68, "resistivity_times_mean_free_path_along_best_axis_1e-16_ohm_m2": 13.1, "resistivity_times_mean_free_path_along_worst_axis_1e-16_ohm_m2": 40.0}, "structure": {"cell": {"a": 4.634, "c": 10.397}, "sites": [["Sr", "2g", 0, 0.5, 0.2465], ["Ir", "1a", 0, 0, 0], ["Ir", "2g", 0, 0.5, 0.6197], ["Cu", "1b", 0.5, 0.5, 0], ["Sb", "1c", 0.5, 0.5, 0.5], ["Sb", "1d", 0, 0, 0.5], ["Sb", "2g", 0, 0.5, 0.8727]], "relaxed_in": "r²SCAN", "starting_structure": "a calculated one from the Alexandria database"}, "ground_state": {"method": "r²SCAN", "program": "dft", "energy_above_hull_meV_per_atom": 62, "magnetic_order": "none"}, "notes_on_the_results": {"notes": ["The plasma frequency is 4.68 eV in the ab plane and 2.61 along c, with a root mean square of 4.11. On their own k-mesh, these sums have 0.46 states per eV and atom at the Fermi level.", "The resistivity times λ is 13.1 × 10⁻¹⁶ Ω m² in the ab plane and 40.0 along c, with a harmonic mean of 16.9."]}, "run_times": {"this_property": ["r²SCAN single point with band energies (10 atoms, 196 k-points, bands at 40 k-points): 31 s on 4 vCPUs (AMD EPYC).", "r²SCAN single point with band energies, 4 runs (10 atoms, 196 k-points): from 14 s (bands at 105 k-points) to 32 s (bands at 320 k-points) on 16 vCPUs (AMD EPYC), summing to 1.7 min.", "BoltzTraP2, band interpolation and Boltzmann transport, 3 runs (10 atoms, 7 bands): from 4 s (40 irreducible k-points) to 5 s (228 irreducible k-points) on 4 vCPUs (AMD EPYC), summing to 14 s.", "Together these used 30 vCPU-minutes."]}}